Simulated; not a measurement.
{"formula": "MgSnTe2", "space_group": "R-3m", "property": "Mössbauer parameters", "of": {"nucleus": "119Sn"}, "method": {"name": "r²SCAN+rVV10", "program": "dft", "known_error": "In our tests its isomer shifts missed 27 measured ones by 0.12 mm/s on average, and its splittings were typically a quarter off, and too large for tin(II)."}, "notes": ["The parameters are for atoms at rest. Velocities are for the γ ray of 23.87 keV. The splitting has the sign of eQVzz, for the excited level's tabulated quadrupole moment Q of −132 mb (Stone, IAEA, INDC(NDS)-0833, 2021).", "The isomer shift is against CaSnO₃ or SnO₂, from the density at the nucleus by a straight line that is fitted to the measured shifts of 27 sites. How well it ranks similar crystals hasn't been tested.", "Spin–orbit coupling is left out, which can move the gradients at and beside Sn and Te. In our tests it moved some heavy elements' by next to nothing, and Bi's in Bi₂Se₃ by over half."], "caution": "The crystal's structure or ground state is in some doubt; see the notes after the results.", "structure": {"cell": {"a": 4.354, "c": 21.33}, "sites": [["Mg", "3a", 0, 0, 0], ["Sn", "3b", 0, 0, 0.5], ["Te", "6c", 0, 0, 0.2569]], "relaxed_in": "r²SCAN+rVV10", "starting_structure": "a calculated one from the Alexandria database"}, "values": {"sites": {"Sn": {"isomer_shift_mm_per_s": 3.72, "quadrupole_splitting_mm_per_s": -0.08, "Vzz_1e21_V_per_m2": 0.98, "asymmetry": 0, "Vzz_axis": "along c"}}}, "ground_state": {"method": "r²SCAN+rVV10", "program": "dft", "energy_above_hull_meV_per_atom": 54, "magnetic_order": "none"}, "notes_on_the_results": {"notes": ["By Löwdin's projections, Sn's valence shell holds 1.93 s and 1.85 p electrons, of which the p orbital along the axis of Vzz holds 0.62 electrons, and the two across it 0.62 each on average. These counts move charge from anions to cations, so they compare only between sites with like neighbours, and to about 0.03 electron. In our tests an imbalance of under 0.2 electron followed the gradient poorly. In a few test crystals an s electron was worth about +3.6 mm/s of shift, and a p electron −0.4.", "The remaining notes are on the crystal's structure and ground state.", "The ground state's bands, in r²SCAN+rVV10, touch or overlap only slightly, and that functional can close a real gap."]}, "run_times": {"this_property": ["r²SCAN+rVV10 single point with electric field gradients, 2 runs (4 atoms): 10 s (4,000 k-points) and 16 s (8,788 k-points) on 16 vCPUs (AMD EPYC).", "r²SCAN+rVV10 single point (4 atoms, 2,048 k-points): 26 s on 4 vCPUs (AMD EPYC).", "Together these used 8.7 vCPU-minutes."]}}